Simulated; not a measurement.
{"material": "amorphous SiO₂/largely crystalline HfO₂ with an oxide layer of 75% Li and 25% Ga", "family": "dipole layers between amorphous silica and largely crystalline hafnia", "design": {"dopant": "Li", "codopant": "Ga", "share": 25}, "added_cations_1e14_per_cm2": {"Ga": 1.81, "Li": 5.44}, "method": "Learned potentials made this structure. NEP89 quenched the two films, and PET-MAD relaxed them, and then, with every mass set to 25 u, melted the middle of the stack at 5000 K, held it at 3200 K for 4.5 ps, cooled it to 1400 K in 9 ps and then to 100 K, and relaxed it. r²SCAN at 500 eV (PAW, Γ point, dipole correction) then relaxed it for up to 12 steps, towards 0.12 eV/Å. Atoms tagged 0 stayed where the potentials put them, and those tagged 2 moved as one body. The undoped stacks' and crystalline oxides' values were calculated beforehand in the DFT code, with the same PAW files. A threshold shift is the vacuum step of a blank, which is the same stack with a layer of HfO₂, less this stack's.", "check_against_measurements": "This method missed its check: for six elements, differences between mean shifts were 0.32 V off, where 0.25 was allowed and predicting no change gives 0.44. That supports a large change's direction, and not its size. The other quantities are unchecked. No measured shift was compared for Ga. No measured shift was compared for Li.", "limits": "There is no silicon channel, gate metal or fixed charge, and the layer was put at the interface by hand. The potentials have no explicit long-range electrostatics. PET-MAD's energies favour large dipoles more than r²SCAN's do, so it probably exaggerates differences between layers. The slab's free faces can set its gap. The melt's height is fixed by an assumed volume for each oxide, which the added thickness mostly repeats.", "note": "This is one small glass. Its step scatters from glass to glass by 0.6 to 1.2 V, depending on the layer, so only the mean of many is a prediction. A state's shares are as the DFT code divides it among the atoms, and another division would give other shares.", "zero_of_the_shifts": "The blank only adds HfO₂ to HfO₂, which should shift nothing, yet its vacuum step lies 0.26 ± 0.05 V from that of the stack with no layer, for an unknown cause. So the zero of these shifts is unsure by about that much, and those from the blank were mostly more negative than the measured ones.", "threshold_shift_of_all_cells_V": {"mean": -0.715, "standard_error": 0.075, "cells": 126, "mean_from_the_stack_with_no_layer": -0.449}, "r2SCAN": {"vacuum_step_hafnia_less_silica_eV": -0.774, "slab_gap_eV": 4.139, "highest_filled_state_shares": {"O": 0.96, "Si": 0.0, "Hf": 0.04, "Li": 0.0, "Ga": 0.0}, "lowest_empty_state_shares": {"O": 0.47, "Si": 0.02, "Hf": 0.29, "Li": 0.07, "Ga": 0.16}, "threshold_shift_V": -0.595, "largest_force_left_eV_per_angstrom": 0.217, "dopants": {"Ga": {"effective_coordination_number": 4.03, "oxygen_bond_angstrom": 1.899, "share_of_its_oxygens_on_Si": 0.33, "share_of_its_oxygens_on_Hf": 0.78}, "Li": {"effective_coordination_number": 3.29, "oxygen_bond_angstrom": 1.984, "share_of_its_oxygens_on_Si": 0.37, "share_of_its_oxygens_on_Hf": 0.84}}, "Si_O_Si_bridges": 43, "oxygens_on_one_Si": 11, "O_O_bonds": 0}, "structure_from_the_learned_potentials": {"cell_angstrom": [10.5, 10.5, 28.0], "elements": "O O Si O O O O Si Si O O Si O O O Si O O Si Si Si O O Si O O O Si O O Si Si O O O O O Si Si O O O Si Si O O Si O O Si O O O O O O O O O Si O Si Si O O O O Si Si O O Si Hf O O O Hf Hf O O O Hf O Hf O Hf Hf O O Hf Hf O O O O Hf O O O O Hf Hf O Hf Hf O O O O O O O O O Hf Hf Hf Hf O O O O O Hf O O Hf O O O O Hf O O O Hf Hf O O O Hf O O O Li Li Li O Ga Li Li O Ga O O O O Li", "tags": "10001011101011000110110111110011001110110101000100010101111001010000100011221212111121222222212221121212211211221112122212211111111212221122122111111111111111", "positions_angstrom": [[9.396, 2.726, 10.819], [0.514, 7.755, 8.218], [7.578, 5.099, 6.257], [5.448, 2.96, 7.611], [7.035, 9.127, 10.611], [6.96, 9.418, 6.04], [9.652, 8.243, 11.21], [8.65, 3.716, 11.881], [3.266, 0.178, 9.739], [1.35, 4.02, 5.673], [9.683, 0.354, 11.435], [0.034, 3.964, 6.657], [2.271, 0.406, 10.99], [3.981, 1.524, 12.674], [3.249, 5.728, 5.903], [6.077, 6.374, 8.511], [7.47, 6.648, 5.683], [9.948, 6.192, 10.022], [8.936, 1.255, 10.325], [3.808, 7.034, 6.667], [5.832, 4.58, 10.785], [9.485, 5.04, 12.051], [5.039, 7.69, 5.838], [9.276, 3.316, 14.911], [2.256, 4.46, 12.01], [7.314, 1.118, 10.58], [7.187, 3.844, 11.19], [4.954, 6.501, 12.702], [6.71, 7.757, 7.944], [0.316, 5.029, 7.848], [6.354, 10.448, 9.911], [4.656, 0.32, 13.515], [4.504, 6.445, 8.041], [2.979, 3.756, 7.744], [8.548, 3.126, 13.44], [4.768, 10.15, 10.162], [9.34, 7.035, 13.279], [4.164, 3.02, 8.568], [9.924, 6.626, 11.684], [10.021, 1.922, 15.289], [4.05, 3.232, 5.42], [1.994, 6.028, 9.734], [5.555, 2.891, 6.005], [9.7, 9.467, 12.219], [9.461, 0.794, 8.851], [3.743, 1.508, 8.976], [9.966, 0.881, 7.321], [8.176, 9.358, 13.102], [0.534, 10.145, 7.009], [2.902, 4.169, 6.153], [2.411, 9.718, 8.748], [6.118, 6.01, 10.067], [6.595, 4.036, 5.493], [5.212, 4.938, 12.255], [0.008, 2.388, 7.045], [3.261, 10.005, 13.897], [6.328, 7.351, 12.409], [3.61, 6.837, 11.819], [1.058, 6.746, 12.121], [0.559, 6.25, 8.859], [9.084, 4.483, 6.091], [6.804, 8.867, 12.189], [1.488, 8.949, 7.663], [4.726, 3.758, 9.931], [8.576, 0.774, 6.511], [6.12, 1.372, 5.83], [6.996, 5.216, 7.792], [7.029, 0.372, 6.766], [2.269, 5.97, 11.347], [2.605, 8.134, 6.777], [6.599, 0.377, 8.39], [6.583, 7.89, 6.319], [4.302, 5.476, 15.779], [5.217, 6.75, 17.209], [6.359, 5.486, 22.572], [1.44, 0.238, 20.766], [1.064, 5.799, 16.352], [2.551, 8.985, 21.048], [10.415, 2.574, 17.768], [9.217, 3.736, 20.567], [7.84, 2.049, 18.933], [8.922, 7.196, 18.38], [1.617, 0.129, 16.948], [8.767, 3.721, 18.146], [3.917, 1.988, 22.536], [2.025, 0.69, 12.911], [10.465, 0.234, 22.153], [3.97, 0.239, 20.572], [9.166, 1.988, 22.527], [2.554, 1.988, 21.057], [7.801, 5.485, 21.044], [9.164, 5.49, 22.523], [6.361, 8.981, 22.572], [2.527, 1.979, 18.967], [1.108, 1.986, 22.58], [5.216, 0.232, 22.157], [3.968, 3.735, 20.573], [2.774, 8.986, 18.896], [4.902, 3.734, 14.859], [6.686, 3.733, 20.765], [5.407, 2.288, 16.168], [5.214, 7.233, 22.15], [2.727, 6.763, 16.805], [5.215, 3.734, 22.158], [7.803, 1.985, 21.05], [9.442, 9.774, 15.911], [4.798, 6.642, 14.283], [1.437, 3.736, 20.766], [3.518, 1.685, 16.513], [8.175, 7.272, 16.46], [9.215, 7.234, 20.561], [6.687, 0.234, 20.762], [3.018, 5.443, 19.004], [0.528, 7.622, 15.436], [1.333, 2.109, 16.369], [10.462, 3.736, 22.155], [9.115, 8.036, 14.915], [2.551, 5.487, 21.05], [1.107, 5.488, 22.574], [9.219, 0.239, 20.565], [2.134, 3.927, 17.081], [3.965, 7.233, 20.566], [6.36, 1.982, 22.576], [6.732, 0.326, 18.418], [0.476, 9.644, 13.219], [5.135, 1.688, 18.401], [3.488, 0.282, 18.214], [7.929, 5.454, 18.918], [10.238, 5.302, 17.812], [8.265, 3.666, 16.154], [7.143, 0.991, 16.619], [10.462, 7.235, 22.147], [7.756, 8.952, 18.798], [1.434, 7.236, 20.755], [3.917, 8.984, 22.522], [7.801, 8.984, 21.042], [3.717, 3.567, 18.486], [5.145, 9.599, 17.881], [6.685, 7.235, 20.755], [1.109, 8.982, 22.572], [3.787, 7.281, 18.422], [9.166, 8.986, 22.518], [3.916, 5.488, 22.528], [5.598, 0.904, 14.665], [9.109, 1.018, 16.674], [0.921, 3.867, 18.762], [7.455, 0.453, 14.813], [5.638, 9.811, 12.732], [1.58, 4.145, 13.681], [6.436, 8.097, 17.149], [1.459, 7.95, 13.642], [5.132, 4.098, 17.268], [0.494, 9.198, 16.773], [1.763, 2.342, 14.126], [0.185, 7.978, 18.048], [2.431, 5.294, 14.816], [0.014, 4.452, 14.844], [4.462, 3.316, 13.097]]}, "structure_after_r2SCAN": {"cell_angstrom": [10.5, 10.5, 28.0], "elements": "O O Si O O O O Si Si O O Si O O O Si O O Si Si Si O O Si O O O Si O O Si Si O O O O O Si Si O O O Si Si O O Si O O Si O O O O O O O O O Si O Si Si O O O O Si Si O O Si Hf O O O Hf Hf O O O Hf O Hf O Hf Hf O O Hf Hf O O O O Hf O O O O Hf Hf O Hf Hf O O O O O O O O O Hf Hf Hf Hf O O O O O Hf O O Hf O O O O Hf O O O Hf Hf O O O Hf O O O Li Li Li O Ga Li Li O Ga O O O O Li", "tags": "10001011101011000110110111110011001110110101000100010101111001010000100011221212111121222222212221121212211211221112122212211111111212221122122111111111111111", "positions_angstrom": [[9.376, 2.666, 10.73], [0.514, 7.755, 8.218], [7.578, 5.099, 6.257], [5.448, 2.96, 7.611], [6.99, 9.034, 10.499], [6.96, 9.418, 6.04], [9.829, 8.213, 11.184], [8.75, 3.69, 11.816], [3.224, 0.193, 9.734], [1.35, 4.02, 5.673], [9.636, 0.322, 11.428], [0.034, 3.964, 6.657], [2.115, 0.409, 10.876], [3.82, 1.534, 12.428], [3.249, 5.728, 5.903], [6.077, 6.374, 8.511], [7.47, 6.648, 5.683], [9.903, 6.084, 10.019], [8.89, 1.203, 10.307], [3.808, 7.034, 6.667], [5.915, 4.633, 10.754], [10.054, 4.651, 12.121], [5.039, 7.69, 5.838], [8.789, 3.088, 14.811], [2.368, 4.435, 11.955], [7.271, 1.058, 10.59], [7.419, 4.153, 11.017], [4.868, 6.445, 12.657], [6.71, 7.757, 7.944], [0.316, 5.029, 7.848], [6.309, 10.404, 9.889], [4.593, 0.385, 13.26], [4.504, 6.445, 8.041], [2.979, 3.756, 7.744], [8.245, 3.115, 13.262], [4.72, 10.123, 10.129], [8.897, 6.652, 12.874], [4.164, 3.02, 8.568], [9.965, 6.57, 11.612], [9.466, 1.622, 15.039], [4.05, 3.232, 5.42], [1.967, 6.04, 9.707], [5.555, 2.891, 6.005], [9.722, 9.431, 12.181], [9.461, 0.794, 8.851], [3.743, 1.508, 8.976], [9.966, 0.881, 7.321], [8.161, 9.2, 12.953], [0.534, 10.145, 7.009], [2.902, 4.169, 6.153], [2.411, 9.718, 8.748], [6.082, 6.1, 10.072], [6.595, 4.036, 5.493], [5.278, 4.913, 12.223], [0.008, 2.388, 7.045], [3.274, 10.01, 13.727], [6.203, 7.388, 12.52], [3.629, 6.813, 11.66], [1.068, 6.687, 12.116], [0.559, 6.25, 8.859], [9.084, 4.483, 6.091], [6.752, 8.828, 12.082], [1.488, 8.949, 7.663], [4.822, 3.76, 9.907], [8.576, 0.774, 6.511], [6.12, 1.372, 5.83], [6.996, 5.216, 7.792], [7.029, 0.372, 6.766], [2.288, 5.927, 11.31], [2.605, 8.134, 6.777], [6.599, 0.377, 8.39], [6.583, 7.89, 6.319], [3.758, 5.291, 15.569], [4.729, 6.463, 17.007], [5.742, 5.205, 22.274], [0.823, -0.043, 20.468], [0.531, 5.618, 16.269], [1.934, 8.704, 20.75], [9.853, 2.294, 17.483], [8.6, 3.455, 20.27], [7.225, 1.76, 18.657], [8.381, 6.834, 18.089], [1.074, -0.117, 16.581], [8.194, 3.413, 17.945], [3.3, 1.707, 22.238], [1.912, 0.655, 12.799], [9.848, -0.047, 21.855], [3.353, -0.042, 20.274], [8.549, 1.706, 22.23], [1.937, 1.706, 20.759], [7.184, 5.204, 20.746], [8.547, 5.209, 22.226], [5.744, 8.7, 22.275], [1.951, 1.716, 18.651], [0.491, 1.705, 22.282], [4.599, -0.049, 21.859], [3.351, 3.454, 20.275], [2.114, 8.764, 18.601], [4.325, 3.582, 14.66], [6.07, 3.452, 20.467], [4.926, 2.14, 15.952], [4.598, 6.952, 21.852], [2.245, 6.62, 16.556], [4.598, 3.453, 21.86], [7.186, 1.704, 20.752], [8.936, 9.402, 15.62], [4.456, 6.509, 14.188], [0.821, 3.455, 20.469], [3.002, 1.481, 16.171], [7.69, 6.912, 16.136], [8.598, 6.953, 20.263], [6.07, -0.047, 20.465], [2.442, 5.221, 18.707], [0.058, 7.349, 15.052], [0.8, 1.943, 16.052], [9.846, 3.454, 21.858], [8.646, 7.672, 14.61], [1.934, 5.206, 20.752], [0.49, 5.207, 22.276], [8.602, -0.042, 20.267], [1.581, 3.72, 16.833], [3.348, 6.952, 20.268], [5.743, 1.701, 22.278], [6.139, -0.025, 18.152], [0.477, 9.595, 13.192], [4.574, 1.353, 18.066], [2.896, 0.027, 17.887], [7.304, 5.173, 18.62], [9.664, 4.992, 17.707], [7.633, 3.311, 15.954], [6.685, 0.529, 16.423], [9.845, 6.954, 21.85], [7.196, 8.605, 18.501], [0.817, 6.955, 20.458], [3.3, 8.702, 22.225], [7.184, 8.703, 20.744], [3.128, 3.351, 18.214], [4.506, 9.207, 17.68], [6.068, 6.954, 20.457], [0.492, 8.701, 22.275], [3.309, 7.141, 18.151], [8.55, 8.705, 22.22], [3.299, 5.207, 22.23], [5.527, 1.084, 14.339], [8.667, 0.67, 16.553], [0.339, 3.55, 18.507], [7.279, 0.324, 14.643], [5.681, 9.903, 12.563], [1.044, 4.144, 13.331], [5.937, 7.787, 16.808], [1.423, 7.836, 13.682], [4.602, 3.866, 17.082], [0.021, 8.89, 16.443], [1.275, 2.295, 13.832], [-0.284, 7.473, 17.558], [1.853, 5.192, 14.612], [-0.478, 4.18, 14.954], [3.965, 3.414, 12.781]]}, "run_times": ["melt and quench of 2 cells with the learned potential PET-MAD, 64 runs (158 atoms): 2,067 to 6,569 s each on 4 vCPUs (AMD EPYC, Intel Xeon).", "r²SCAN relaxation, 126 runs (158 atoms): 96 to 869 s each on 16 vCPUs (AMD EPYC, Intel Xeon).", "HSE06 single point, 4 runs (158 atoms): 362 to 880 s each on 16 vCPUs (AMD EPYC, Intel Xeon)."]}